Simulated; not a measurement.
{"formula": "Sc", "space_group": "P6_3/mmc", "property": "electric field gradients and quadrupole couplings", "method": {"name": "r²SCAN", "program": "dft", "known_error": "In our tests on 74 crystals, none a known magnet or with a U, 83 quadrupole couplings lay typically 10% from the measured ones, but small ones can be far off, and in four salts with nearly degenerate d orbitals Fe's Mössbauer splittings were mostly 1.6 to 3 times too large."}, "notes": ["The gradients are for atoms at rest. Vzz is the tensor's principal value of largest size. A coupling is the size of eQVzz/h, for the isotope's tabulated quadrupole moment Q (Stone, IAEA, INDC(NDS)-0833, 2021).", "The gradients are those of the magnetic state, whose order, uneven filling of the orbitals or slight distortion can give a site a gradient or an asymmetry that the structure's symmetry forbids. Where it makes a site's atoms differ, the largest is given. An NQR line leaves out the hyperfine field of that order, which would split it.", "The remaining notes are on the crystal's structure and ground state.", "r²SCAN can give a metal moments that are too large, or that the real one lacks, and can choose the wrong order."], "structure": {"cell": {"a": 3.287, "c": 5.333}, "sites": [["Sc", "2c", "1/3", "2/3", 0.25]], "relaxed_in": "r²SCAN", "starting_structure": "a measured one from the Crystallography Open Database"}, "values": {"sites": {"Sc": {"Vzz_1e21_V_per_m2": 0.06, "asymmetry": 0.0, "Vzz_axis": "along c", "isotope": "45Sc", "quadrupole_coupling_size_MHz": 0.313, "highest_NQR_line_MHz": 0.067}}}, "measured": ["The measured quadrupole coupling of its Sc atoms is 2.02 MHz, for ⁴⁵Sc, at 293 K, by nuclear magnetic resonance, on a polycrystal (quoted by Vianden, in a table of electric field gradients in metals)."], "ground_state": {"method": "r²SCAN", "program": "dft", "energy_above_hull_meV_per_atom": 0, "magnetic_order": "ferromagnetic"}, "run_times": {"this_property": ["r²SCAN single point with electric field gradients (2 atoms, 24,276 k-points, spin-polarised): 12 s on 16 vCPUs (AMD EPYC).", "r²SCAN single point with electric field gradients (2 atoms, 10,000 k-points, spin-polarised): 45 s on 4 vCPUs (Intel Xeon).", "Together these used 6.2 vCPU-minutes."]}}